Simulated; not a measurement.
{"material": "amorphous Ga₀.₅Si₀.₅O₁.₂₇N₀.₃₂ on 4H-SiC", "family": "amorphous insulators on GaN and silicon carbide", "design": {"channel": "4H-SiC", "host": "Si", "guest": "Ga", "share": 0.5, "nitrogen": 0.2}, "what": "one cell of amorphous Ga₀.₅Si₀.₅O₁.₂₇N₀.₃₂", "formula": "Ga24N16O60Si24", "method": "Quenched from the melt with the learned potential PET-MAD, which also gave the vibrations, and relaxed with its cell in r²SCAN (our DFT code). The gap with vibrations is from one snapshot, so its difference from the gap at rest is noisy. A gap is at Γ. It passes over one filled level for every 20 anions, and up to as many empty ones that are spread over fewer than ten atoms. The optical permittivity is from r²SCAN in VASP.", "check_against_measurements": {"summary": "Barriers for holes were compared with 18 photoemission values from three groups, mostly of simple oxides on GaN. A change of insulator within one group's values was 0.63 eV off, against 1.03 eV for predicting no change, but among the metal oxides alone it was hardly better than predicting no change. Barriers for electrons failed the same check (1.6 eV off, no better than no change), and oxynitrides, the interface's own dipole and the other properties are unchecked.", "properties": {"barrier for holes": {"bar": "missed, with an error in a change of 0.63 eV, where 0.5 was allowed and predicting no change gives 1.03", "least_change_taken_as_resolved": "0.65 eV"}}, "failed": {"barrier for electrons": "an error in a change of 1.63 eV, against a bar of 0.50 and 1.60 for predicting no change"}}, "known_limit": "Against 12 measured cases on GaN and SiC, ten of this method's conduction edges were within about 0.8 eV, as often high as low. MgO's was about 3 eV too low, and that of an oxide of Al and Ti 1.5 eV too high. So a change in the barrier for electrons between insulators was no better than predicting none.", "caveats": ["By our own rule, a cell is partly crystallised if its cations' strongest Bragg peak is over half a perfect crystal's. Glassy ones have 0.15 to 0.4 of it, and some lie between.", "The hybrid's gaps of these glasses can miss those of real films by about 2 eV either way. Silica's is 9.9 eV against a measured 8.9 (Afanas'ev and Stesmans, 2000), and MgO's barriers on GaN are 2.3 eV for holes and 0.1 for electrons, against a measured 1.2 and 2.8 (Supardan and colleagues, 2019)."], "quench_ps": 13.8, "partly_crystallised": false, "density_g_cm3": 3.148, "optical_permittivity_zz": 2.67, "gap_ev": {"r2scan": 2.865, "hse06": 3.857, "dielectric_dependent_pbe0": 5.745, "dielectric_dependent_pbe0_with_vibrations": 5.647}, "cations": {"Ga": {"anions_around": 3.792, "median_bond_angstrom": 1.878}, "Si": {"anions_around": 4.042, "median_bond_angstrom": 1.64}}, "largest_force_left_ev_angstrom": 0.032, "structure_from_learned_potential": {"lattice_angstrom": [[12.323, 0.0, 0.0], [0.0, 12.323, 0.0], [0.0, 0.0, 12.323]], "sites_fractional": [["O", 0.8094, 0.6067, 0.1439], ["Si", 0.1964, 0.3836, 0.3497], ["N", 0.4969, 0.9319, 0.9785], ["Si", 0.6542, 0.4936, 0.5348], ["Si", 0.267, 0.8609, 0.6519], ["Ga", 0.1642, 0.6014, 0.2525], ["Ga", 0.7776, 0.4429, 0.1297], ["O", 0.6139, 0.3037, 0.4012], ["O", 0.3505, 0.5345, 0.939], ["O", 0.7032, 0.1779, 0.2516], ["Si", 0.4647, 0.5847, 0.8911], ["Ga", 0.4356, 0.2016, 0.0503], ["Si", 0.5886, 0.1345, 0.2047], ["Si", 0.5562, 0.8206, 0.9158], ["O", 0.727, 0.5874, 0.5868], ["O", 0.5859, 0.9179, 0.5708], ["Ga", 0.8772, 0.9903, 0.1583], ["O", 0.904, 0.6576, 0.5089], ["Ga", 0.9334, 0.8217, 0.7092], ["O", 0.1536, 0.4833, 0.974], ["O", 0.1117, 0.8612, 0.9839], ["Ga", 0.175, 0.7678, 0.0826], ["Ga", 0.6037, 0.9494, 0.0826], ["O", 0.0844, 0.9418, 0.2135], ["Ga", 0.5136, 0.171, 0.4261], ["Si", 0.241, 0.5809, 0.9866], ["Ga", 0.3533, 0.9626, 0.9968], ["Si", 0.8295, 0.2148, 0.2668], ["O", 0.1096, 0.0939, 0.843], ["O", 0.6278, 0.4306, 0.1957], ["O", 0.1912, 0.9701, 0.6772], ["O", 0.8331, 0.2879, 0.7952], ["Ga", 0.2184, 0.1491, 0.1186], ["N", 0.4791, 0.7151, 0.9083], ["O", 0.1993, 0.6971, 0.9288], ["O", 0.5313, 0.5095, 0.5711], ["O", 0.6456, 0.1199, 0.4877], ["Ga", 0.9659, 0.8761, 0.941], ["N", 0.3972, 0.906, 0.667], ["N", 0.5556, 0.4978, 0.9599], ["N", 0.6087, 0.8678, 0.7852], ["O", 0.7293, 0.6189, 0.9163], ["Ga", 0.0385, 0.117, 0.9675], ["Ga", 0.0159, 0.2087, 0.4095], ["Si", 0.0166, 0.728, 0.5101], ["Si", 0.6842, 0.495, 0.9065], ["O", 0.2546, 0.9335, 0.8732], ["Si", 0.7216, 0.9513, 0.7798], ["O", 0.0412, 0.8289, 0.8139], ["O", 0.9802, 0.3396, 0.9401], ["O", 0.464, 0.5499, 0.7641], ["O", 0.2444, 0.8197, 0.5294], ["O", 0.2154, 0.4343, 0.4677], ["O", 0.6631, 0.8176, 0.0224], ["O", 0.1282, 0.1284, 0.458], ["Si", 0.8485, 0.314, 0.9226], ["O", 0.2401, 0.6637, 0.3762], ["Si", 0.8555, 0.5977, 0.6144], ["Ga", 0.2602, 0.1406, 0.3995], ["Si", 0.1702, 0.8118, 0.8587], ["O", 0.1049, 0.6444, 0.5601], ["N", 0.4811, 0.1896, 0.2781], ["O", 0.2488, 0.0748, 0.2519], ["O", 0.9856, 0.4754, 0.0994], ["O", 0.341, 0.6016, 0.5941], ["O", 0.5161, 0.7185, 0.6373], ["Ga", 0.7922, 0.3949, 0.7061], ["O", 0.8902, 0.7533, 0.9741], ["O", 0.9902, 0.836, 0.5818], ["O", 0.6562, 0.5025, 0.4011], ["N", 0.8632, 0.2104, 0.4067], ["O", 0.534, 0.1119, 0.6584], ["O", 0.0897, 0.1926, 0.0799], ["Si", 0.5947, 0.4144, 0.3268], ["O", 0.2941, 0.2825, 0.3263], ["N", 0.4059, 0.3344, 0.1215], ["O", 0.9082, 0.1209, 0.2175], ["Si", 0.5239, 0.846, 0.6683], ["Ga", 0.8648, 0.6441, 0.8718], ["O", 0.7411, 0.0246, 0.0824], ["O", 0.7331, 0.0248, 0.6686], ["Ga", 0.739, 0.255, 0.4746], ["O", 0.4626, 0.4138, 0.3187], ["O", 0.2229, 0.4658, 0.2522], ["N", 0.7665, 0.4096, 0.9813], ["O", 0.2281, 0.7745, 0.7434], ["O", 0.3825, 0.1254, 0.4897], ["Ga", 0.0002, 0.8202, 0.2612], ["Ga", 0.2256, 0.5749, 0.5121], ["O", 0.8985, 0.4798, 0.6486], ["Si", 0.2132, 0.9457, 0.2297], ["Ga", 0.5161, 0.4287, 0.0816], ["Ga", 0.9835, 0.4005, 0.2523], ["Ga", 0.3977, 0.0594, 0.6549], ["O", 0.576, 0.1727, 0.0773], ["N", 0.0804, 0.3148, 0.3266], ["N", 0.063, 0.787, 0.3952], ["Si", 0.4102, 0.3075, 0.2577], ["Ga", 0.7878, 0.7547, 0.0896], ["O", 0.3123, 0.1201, 0.7592], ["N", 0.325, 0.1111, 0.0235], ["Si", 0.0235, 0.4613, 0.9724], ["N", 0.8459, 0.3464, 0.2242], ["N", 0.0726, 0.7078, 0.1772], ["O", 0.9714, 0.548, 0.8921], ["O", 0.8723, 0.6803, 0.722], ["O", 0.8386, 0.892, 0.7959], ["Ga", 0.9569, 0.6088, 0.1702], ["Si", 0.6252, 0.0415, 0.5964], ["O", 0.6849, 0.4606, 0.7807], ["O", 0.2581, 0.8769, 0.3307], ["O", 0.2551, 0.6332, 0.1088], ["Si", 0.1998, 0.7889, 0.4104], ["O", 0.5735, 0.0045, 0.2157], ["O", 0.01, 0.5425, 0.2962], ["Si", 0.2144, 0.0389, 0.7888], ["Si", 0.7992, 0.0735, 0.9741], ["Si", 0.4598, 0.5975, 0.6429], ["O", 0.7203, 0.0421, 0.8763], ["N", 0.8635, 0.8459, 0.1942], ["O", 0.7131, 0.3724, 0.5724], ["O", 0.8293, 0.1996, 0.986], ["O", 0.2723, 0.8923, 0.1201], ["N", 0.9271, 0.0146, 0.9907]]}, "structure_after_r2scan": {"lattice_angstrom": [[12.32, -0.031, -0.21], [-0.031, 11.961, 0.007], [-0.21, 0.007, 12.644]], "sites_fractional": [["O", 0.8165, 0.6045, 0.1313], ["Si", 0.1984, 0.3841, 0.3461], ["N", 0.4946, 0.9322, 0.9739], ["Si", 0.6536, 0.4949, 0.533], ["Si", 0.2625, 0.8786, 0.6578], ["Ga", 0.1432, 0.6054, 0.2885], ["Ga", 0.7743, 0.4431, 0.127], ["O", 0.6245, 0.3058, 0.3883], ["O", 0.3468, 0.52, 0.9142], ["O", 0.7043, 0.1694, 0.247], ["Si", 0.461, 0.5787, 0.8802], ["Ga", 0.4309, 0.2084, 0.049], ["Si", 0.5864, 0.1352, 0.1972], ["Si", 0.5519, 0.8186, 0.9106], ["O", 0.7264, 0.5882, 0.5928], ["O", 0.5744, 0.9226, 0.5768], ["Ga", 0.8903, 0.9916, 0.1531], ["O", 0.9025, 0.6528, 0.5157], ["Ga", 0.9362, 0.827, 0.7099], ["O", 0.1548, 0.4628, 0.9629], ["O", 0.1186, 0.8301, 0.9828], ["Ga", 0.1858, 0.7564, 0.092], ["Ga", 0.6048, 0.9467, 0.0768], ["O", 0.0829, 0.9435, 0.2134], ["Ga", 0.515, 0.174, 0.4131], ["Si", 0.2375, 0.5712, 0.9579], ["Ga", 0.3525, 0.9594, 0.0037], ["Si", 0.8281, 0.213, 0.2667], ["O", 0.1146, 0.1087, 0.8584], ["O", 0.6297, 0.4432, 0.1949], ["O", 0.1973, 0.9945, 0.6907], ["O", 0.8258, 0.2808, 0.8008], ["Ga", 0.22, 0.1522, 0.1235], ["N", 0.4697, 0.714, 0.8956], ["O", 0.1818, 0.6675, 0.8839], ["O", 0.5304, 0.5073, 0.5653], ["O", 0.6392, 0.1262, 0.4952], ["Ga", 0.978, 0.8811, 0.9447], ["N", 0.3963, 0.9083, 0.6835], ["N", 0.556, 0.5, 0.9567], ["N", 0.6061, 0.8689, 0.7858], ["O", 0.7303, 0.6241, 0.905], ["Ga", 0.0336, 0.1517, 0.9685], ["Ga", 0.0177, 0.1997, 0.4008], ["Si", 0.0134, 0.7283, 0.5147], ["Si", 0.6825, 0.497, 0.9035], ["O", 0.25, 0.9293, 0.8822], ["Si", 0.721, 0.9513, 0.7784], ["O", 0.0421, 0.8462, 0.8147], ["O", 0.9762, 0.3176, 0.9453], ["O", 0.4751, 0.5391, 0.7586], ["O", 0.2387, 0.8441, 0.5352], ["O", 0.2164, 0.4301, 0.4648], ["O", 0.66, 0.8109, 0.0167], ["O", 0.1331, 0.1194, 0.4474], ["Si", 0.8373, 0.3096, 0.9248], ["O", 0.2382, 0.6677, 0.3966], ["Si", 0.8566, 0.5941, 0.6201], ["Ga", 0.2644, 0.1412, 0.3944], ["Si", 0.1679, 0.801, 0.8539], ["O", 0.1048, 0.6441, 0.5629], ["N", 0.4846, 0.1948, 0.2678], ["O", 0.2514, 0.0756, 0.252], ["O", 0.9983, 0.4671, 0.0986], ["O", 0.3385, 0.5948, 0.6042], ["O", 0.5142, 0.7168, 0.6353], ["Ga", 0.7848, 0.389, 0.7087], ["O", 0.8966, 0.7548, 0.9706], ["O", 0.9891, 0.8392, 0.5844], ["O", 0.6578, 0.5111, 0.4035], ["N", 0.8641, 0.2116, 0.403], ["O", 0.5357, 0.122, 0.6705], ["O", 0.0921, 0.2033, 0.0914], ["Si", 0.6003, 0.4227, 0.3225], ["O", 0.2973, 0.289, 0.3155], ["N", 0.4049, 0.3456, 0.1187], ["O", 0.913, 0.1203, 0.2242], ["Si", 0.5206, 0.8452, 0.6723], ["Ga", 0.869, 0.6426, 0.8702], ["O", 0.7467, 0.0136, 0.0784], ["O", 0.7289, 0.0283, 0.6706], ["Ga", 0.7425, 0.254, 0.4716], ["O", 0.468, 0.4223, 0.3143], ["O", 0.2162, 0.4794, 0.2585], ["N", 0.7652, 0.4122, 0.981], ["O", 0.2172, 0.7846, 0.7351], ["O", 0.3894, 0.1336, 0.472], ["Ga", 0.0021, 0.8179, 0.2622], ["Ga", 0.2239, 0.5699, 0.5211], ["O", 0.8951, 0.4716, 0.6553], ["Si", 0.2125, 0.9448, 0.2322], ["Ga", 0.5152, 0.4395, 0.0791], ["Ga", 0.9846, 0.3952, 0.247], ["Ga", 0.4145, 0.0586, 0.7126], ["O", 0.5731, 0.1776, 0.0735], ["N", 0.0827, 0.3112, 0.3231], ["N", 0.0581, 0.7854, 0.3997], ["Si", 0.4124, 0.3154, 0.251], ["Ga", 0.7917, 0.7551, 0.0789], ["O", 0.3254, 0.1236, 0.802], ["N", 0.3221, 0.1096, 0.0323], ["Si", 0.0262, 0.4467, 0.974], ["N", 0.844, 0.346, 0.2207], ["N", 0.0831, 0.7052, 0.1854], ["O", 0.9615, 0.5297, 0.8967], ["O", 0.8819, 0.6778, 0.7243], ["O", 0.8371, 0.8904, 0.7915], ["Ga", 0.9644, 0.6068, 0.1596], ["Si", 0.6178, 0.0485, 0.6018], ["O", 0.6811, 0.4545, 0.7828], ["O", 0.2525, 0.8763, 0.3351], ["O", 0.2645, 0.6328, 0.0699], ["Si", 0.1958, 0.7973, 0.4222], ["O", 0.5699, 0.0011, 0.2043], ["O", 0.9972, 0.5438, 0.2946], ["Si", 0.2163, 0.0469, 0.8102], ["Si", 0.8003, 0.0684, 0.9751], ["Si", 0.462, 0.5908, 0.6422], ["O", 0.7224, 0.0398, 0.8759], ["N", 0.8709, 0.8423, 0.1848], ["O", 0.7105, 0.3693, 0.5706], ["O", 0.8135, 0.1996, 0.994], ["O", 0.2722, 0.8896, 0.1286], ["N", 0.935, 0.024, 0.9918]]}, "run_times": ["r²SCAN and HSE06 on the channel's crystal in our DFT code (8 atoms): 8 s on 16 vCPUs (Intel Xeon).", "melt, quench and vibrations of the glass with PET-MAD, 6 runs (124 atoms): 2,736 to 2,881 s each on 4 vCPUs (AMD EPYC).", "r²SCAN relaxation of the glass in our DFT code, 6 runs (124 atoms): 181 to 473 s each on 16 vCPUs (AMD EPYC, Intel Xeon).", "levels of the glass in our DFT code, once with HSE06 and twice with dielectric-dependent PBE0, 6 runs (124 atoms): 323 to 810 s each on 16 vCPUs (AMD EPYC, Intel Xeon).", "melt and quench of the insulator on the channel with PET-MAD, 10 runs (293 atoms): 698 to 1,502 s each on 16 vCPUs (AMD EPYC, Intel Xeon).", "r²SCAN relaxation of the stack in our DFT code, 10 runs (389 atoms): 133 to 384 s each on 16 vCPUs (AMD EPYC, Intel Xeon)."]}